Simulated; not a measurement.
{"series": "Crystals in P6_3/mmc with 2+4 Mg and 2 X in the primitive cell: Hall coefficients", "what_changes": "the element X, and at times its site or the structure's type", "about": "These values are gathered from the members' own records, and the series may have further members that aren't given here. A pair of members is compared in the methods that have both. The methods disagree on it if two put it in opposite orders, each by more than any stated margin, and it's otherwise too close to tell if one is within that margin. Signs are counted likewise. A percentage is null where the mean size is within the margin. Agreement between methods doesn't show that they're right.", "quantities": [{"quantity": "the mean weak-field Hall coefficient at 295 K, for equal mean free paths, in 1e-10 m³/C", "methods_and_checks": ["Plane-wave PAW DFT, on perfect crystals at zero pressure, some of which may really be disordered, or stable only at another pressure or temperature. The main method is r²SCAN. Every method takes the main one's 0 K lattice. The transport is semiclassical, and the scattering isn't calculated: all states are assumed to have equal paths. The mean is a third of the Hall tensor's trace, and is negative for electrons. Our Hall coefficients missed their lab check, which was fixed beforehand for equal paths. In 15 nonmagnetic compounds at room temperature, two of them silicides and none an aluminide, the main method's differed from the measured ones by a median 59%, with one sign wrong, and 5 of 14 elements' signs were wrong too. For equal times the compounds' differed by 57%, with no sign wrong. With the phonons' own scattering they differed by 39%, with no sign wrong, in the 14 that gave a value. Most of the measurements are of films or were read off figures, and three doubtful ones were left out. Other studies of three of our worst misses, which we looked for only afterwards, differ from those used by up to tenfold and lie nearer to ours, so these figures may overstate our errors up to twofold."], "members": [{"member": "Mg3Pd (P6_3/mmc)", "note": "In HSE06 the program warned of a possible lower state, with a gap or unpaired spins, though true metals can get that warning too. None was searched for. For a field along at least one axis, the Hall coefficient's sign depends on the scattering. In r²SCAN its bands' parts of the mean Hall coefficient for equal paths nearly cancel, so unequal scattering could change even its sign.", "r²SCAN": 0.104, "PBEsol": 0.033, "LAK": 0.125, "HSE06": 0.049, "r²SCAN with spin–orbit coupling": -0.044}, {"member": "Mg3Ir (P6_3/mmc)", "note": "In HSE06 the program warned of a possible lower state, with a gap or unpaired spins, though true metals can get that warning too. None was searched for.", "r²SCAN": 1.11, "PBEsol": 0.939, "LAK": 1.2, "HSE06": 0.806, "r²SCAN with spin–orbit coupling": 1.3}, {"member": "Mg3Pt (P6_3/mmc)", "note": "In HSE06 the program warned of a possible lower state, with a gap or unpaired spins, though true metals can get that warning too. None was searched for. For a field along at least one axis, the Hall coefficient's sign depends on the scattering. In r²SCAN its bands' parts of the mean Hall coefficient for equal paths nearly cancel, so unequal scattering could change even its sign.", "r²SCAN": 0.17, "PBEsol": 0.105, "LAK": 0.174, "HSE06": 0.122, "r²SCAN with spin–orbit coupling": 0.064}, {"member": "Mg3Au (P6_3/mmc)", "note": "In HSE06 the program warned of a possible lower state, with a gap or unpaired spins, though true metals can get that warning too. None was searched for.", "r²SCAN": 2.59, "PBEsol": 2.32, "LAK": 2.47, "HSE06": 2.49, "r²SCAN with spin–orbit coupling": 2.61}, {"member": "Mg3Hg (P6_3/mmc)", "note": "For a field along at least one axis, the Hall coefficient's sign depends on the scattering.", "r²SCAN": -5.35, "PBEsol": -3.45, "LAK": -4.69, "HSE06": -5.26, "r²SCAN with spin–orbit coupling": -6.57}], "agreement": {"margin": 0.05, "all methods": {"on_each_member's_sign": {"agree": 4, "disagree": 0, "too_close_to_tell": 1}, "on_each_pair's_order": {"agree": 9, "disagree": 0, "too_close_to_tell": 1}}, "PBEsol against r²SCAN": {"on_each_member's_sign": {"agree": 4, "disagree": 0, "too_close_to_tell": 1}, "on_each_pair's_order": {"agree": 10, "disagree": 0}, "mean_difference": 0.265, "mean_absolute_difference_as_percent_of_the_mean_size": 26.6, "mean_absolute_difference_in_changes_between_members_as_percent_of_their_mean_size": 26.3}, "LAK against r²SCAN": {"on_each_member's_sign": {"agree": 5, "disagree": 0}, "on_each_pair's_order": {"agree": 9, "disagree": 0, "too_close_to_tell": 1}, "mean_difference": 0.131, "mean_absolute_difference_as_percent_of_the_mean_size": 9.6, "mean_absolute_difference_in_changes_between_members_as_percent_of_their_mean_size": 9.7}, "HSE06 against r²SCAN": {"on_each_member's_sign": {"agree": 4, "disagree": 0, "too_close_to_tell": 1}, "on_each_pair's_order": {"agree": 10, "disagree": 0}, "mean_difference": -0.0834, "mean_absolute_difference_as_percent_of_the_mean_size": 6.4, "mean_absolute_difference_in_changes_between_members_as_percent_of_their_mean_size": 5.0}, "r²SCAN with spin–orbit coupling against r²SCAN": {"on_each_member's_sign": {"agree": 4, "disagree": 0, "too_close_to_tell": 1}, "on_each_pair's_order": {"agree": 10, "disagree": 0}, "mean_difference": -0.253, "mean_absolute_difference_as_percent_of_the_mean_size": 18.1, "mean_absolute_difference_in_changes_between_members_as_percent_of_their_mean_size": 17.7}}}, {"quantity": "the mean weak-field Hall coefficient at 295 K, for equal relaxation times, in 1e-10 m³/C", "methods_and_checks": ["Plane-wave PAW DFT, on perfect crystals at zero pressure, some of which may really be disordered, or stable only at another pressure or temperature. The main method is r²SCAN. Every method takes the main one's 0 K lattice. The transport is semiclassical, and the scattering isn't calculated: all states are assumed to have equal times. The mean is a third of the Hall tensor's trace, and is negative for electrons. Our Hall coefficients missed their lab check, which was fixed beforehand for equal paths. In 15 nonmagnetic compounds at room temperature, two of them silicides and none an aluminide, the main method's differed from the measured ones by a median 59%, with one sign wrong, and 5 of 14 elements' signs were wrong too. For equal times the compounds' differed by 57%, with no sign wrong. With the phonons' own scattering they differed by 39%, with no sign wrong, in the 14 that gave a value. Most of the measurements are of films or were read off figures, and three doubtful ones were left out. Other studies of three of our worst misses, which we looked for only afterwards, differ from those used by up to tenfold and lie nearer to ours, so these figures may overstate our errors up to twofold."], "members": [{"member": "Mg3Pd (P6_3/mmc)", "note": "In HSE06 the program warned of a possible lower state, with a gap or unpaired spins, though true metals can get that warning too. None was searched for. For a field along at least one axis, the Hall coefficient's sign depends on the scattering. In r²SCAN its bands' parts of the mean Hall coefficient for equal paths nearly cancel, so unequal scattering could change even its sign.", "r²SCAN": 0.513, "PBEsol": 0.455, "LAK": 0.445, "HSE06": 0.334, "r²SCAN with spin–orbit coupling": 0.466}, {"member": "Mg3Ir (P6_3/mmc)", "note": "In HSE06 the program warned of a possible lower state, with a gap or unpaired spins, though true metals can get that warning too. None was searched for.", "r²SCAN": 2.83, "PBEsol": 2.74, "LAK": 2.9, "HSE06": 2.4, "r²SCAN with spin–orbit coupling": 3.39}, {"member": "Mg3Pt (P6_3/mmc)", "note": "In HSE06 the program warned of a possible lower state, with a gap or unpaired spins, though true metals can get that warning too. None was searched for. For a field along at least one axis, the Hall coefficient's sign depends on the scattering. In r²SCAN its bands' parts of the mean Hall coefficient for equal paths nearly cancel, so unequal scattering could change even its sign.", "r²SCAN": 1.42, "PBEsol": 1.27, "LAK": 1.43, "HSE06": 1.16, "r²SCAN with spin–orbit coupling": 1.86}, {"member": "Mg3Au (P6_3/mmc)", "note": "In HSE06 the program warned of a possible lower state, with a gap or unpaired spins, though true metals can get that warning too. None was searched for.", "r²SCAN": 2.52, "PBEsol": 2.1, "LAK": 2.37, "HSE06": 2.33, "r²SCAN with spin–orbit coupling": 1.96}, {"member": "Mg3Hg (P6_3/mmc)", "note": "For a field along at least one axis, the Hall coefficient's sign depends on the scattering.", "r²SCAN": -2.9, "PBEsol": -1.57, "LAK": -2.41, "HSE06": -2.55, "r²SCAN with spin–orbit coupling": -4.63}], "agreement": {"margin": 0.05, "all methods": {"on_each_member's_sign": {"agree": 5, "disagree": 0}, "on_each_pair's_order": {"agree": 10, "disagree": 0}}, "PBEsol against r²SCAN": {"on_each_member's_sign": {"agree": 5, "disagree": 0}, "on_each_pair's_order": {"agree": 10, "disagree": 0}, "mean_difference": 0.122, "mean_absolute_difference_as_percent_of_the_mean_size": 20.1, "mean_absolute_difference_in_changes_between_members_as_percent_of_their_mean_size": 26.7}, "LAK against r²SCAN": {"on_each_member's_sign": {"agree": 5, "disagree": 0}, "on_each_pair's_order": {"agree": 10, "disagree": 0}, "mean_difference": 0.0704, "mean_absolute_difference_as_percent_of_the_mean_size": 7.7, "mean_absolute_difference_in_changes_between_members_as_percent_of_their_mean_size": 10.5}, "HSE06 against r²SCAN": {"on_each_member's_sign": {"agree": 5, "disagree": 0}, "on_each_pair's_order": {"agree": 10, "disagree": 0}, "mean_difference": -0.142, "mean_absolute_difference_as_percent_of_the_mean_size": 13.8, "mean_absolute_difference_in_changes_between_members_as_percent_of_their_mean_size": 12.2}, "r²SCAN with spin–orbit coupling against r²SCAN": {"on_each_member's_sign": {"agree": 5, "disagree": 0}, "on_each_pair's_order": {"agree": 10, "disagree": 0}, "mean_difference": -0.267, "mean_absolute_difference_as_percent_of_the_mean_size": 32.8, "mean_absolute_difference_in_changes_between_members_as_percent_of_their_mean_size": 41.4}}}, {"quantity": "the transverse magnetoresistance at 295 K, in 10 T and for a path of 10 nm, in %", "methods_and_checks": ["Plane-wave PAW DFT, on perfect crystals at zero pressure, some of which may really be disordered, or stable only at another pressure or temperature. The main method is r²SCAN. Every method takes the main one's 0 K lattice. The transport is semiclassical, and the scattering isn't calculated: all states are assumed to have equal paths. It's a mean over three axes at right angles, and has no lab check."], "members": [{"member": "Mg3Pd (P6_3/mmc)", "note": "In HSE06 the program warned of a possible lower state, with a gap or unpaired spins, though true metals can get that warning too. None was searched for.", "r²SCAN": 2.8, "PBEsol": 2.7, "LAK": 2.9, "HSE06": 2.9, "r²SCAN with spin–orbit coupling": 3.3}, {"member": "Mg3Ir (P6_3/mmc)", "note": "In HSE06 the program warned of a possible lower state, with a gap or unpaired spins, though true metals can get that warning too. None was searched for.", "r²SCAN": 1.2, "PBEsol": 1.1, "LAK": 1.2, "HSE06": 1.2, "r²SCAN with spin–orbit coupling": 1.9}, {"member": "Mg3Pt (P6_3/mmc)", "note": "In HSE06 the program warned of a possible lower state, with a gap or unpaired spins, though true metals can get that warning too. None was searched for.", "r²SCAN": 1.7, "PBEsol": 1.8, "LAK": 1.7, "HSE06": 1.8, "r²SCAN with spin–orbit coupling": 2.1}, {"member": "Mg3Au (P6_3/mmc)", "note": "In HSE06 the program warned of a possible lower state, with a gap or unpaired spins, though true metals can get that warning too. None was searched for.", "r²SCAN": 1.8, "PBEsol": 1.9, "LAK": 1.8, "HSE06": 1.9, "r²SCAN with spin–orbit coupling": 1.5}, {"member": "Mg3Hg (P6_3/mmc)", "r²SCAN": 1.7, "PBEsol": 2.0, "LAK": 1.7, "HSE06": 1.8, "r²SCAN with spin–orbit coupling": 2.1}], "agreement": {"margin": 0.01, "all methods": {"on_each_member's_sign": {"agree": 5, "disagree": 0}, "on_each_pair's_order": {"agree": 6, "disagree": 3, "too_close_to_tell": 1}}, "PBEsol against r²SCAN": {"on_each_member's_sign": {"agree": 5, "disagree": 0}, "on_each_pair's_order": {"agree": 8, "disagree": 1, "too_close_to_tell": 1}, "mean_difference": 0.06, "mean_absolute_difference_as_percent_of_the_mean_size": 7.6, "mean_absolute_difference_in_changes_between_members_as_percent_of_their_mean_size": 30.3}, "LAK against r²SCAN": {"on_each_member's_sign": {"agree": 5, "disagree": 0}, "on_each_pair's_order": {"agree": 9, "disagree": 0, "too_close_to_tell": 1}, "mean_difference": 0.02, "mean_absolute_difference_as_percent_of_the_mean_size": 1.1, "mean_absolute_difference_in_changes_between_members_as_percent_of_their_mean_size": 6.1}, "HSE06 against r²SCAN": {"on_each_member's_sign": {"agree": 5, "disagree": 0}, "on_each_pair's_order": {"agree": 9, "disagree": 0, "too_close_to_tell": 1}, "mean_difference": 0.08, "mean_absolute_difference_as_percent_of_the_mean_size": 4.3, "mean_absolute_difference_in_changes_between_members_as_percent_of_their_mean_size": 6.1}, "r²SCAN with spin–orbit coupling against r²SCAN": {"on_each_member's_sign": {"agree": 5, "disagree": 0}, "on_each_pair's_order": {"agree": 6, "disagree": 3, "too_close_to_tell": 1}, "mean_difference": 0.34, "mean_absolute_difference_as_percent_of_the_mean_size": 25.0, "mean_absolute_difference_in_changes_between_members_as_percent_of_their_mean_size": 63.6}}}]}